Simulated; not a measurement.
{"formula": "AgPtIrO6", "space_group": "P-31c", "property": "electric field gradients and quadrupole couplings", "method": {"name": "r²SCAN", "program": "dft", "known_error": "These runs use the DFT code's usual PAW data, as the ground state did."}, "notes": ["The gradients are for atoms at rest. Vzz is the tensor's principal value of largest size. A coupling is the size of eQVzz/h, for the isotope's tabulated quadrupole moment Q (Stone, IAEA, INDC(NDS)-0833, 2021).", "Spin–orbit coupling is left out, which can move the gradients at and beside Pt and Ir. In our tests it moved some heavy elements' by next to nothing, and Bi's in Bi₂Se₃ by over half.", "The gradient at Ir depends on how its open d shell is filled, which spin–orbit coupling, left out here, can change. In our tests on four salts of Fe with nearly degenerate d orbitals, the splittings were mostly 1.6 to 3 times too large.", "The remaining notes are on the crystal's structure and ground state.", "Without a U, r²SCAN can turn an insulating oxide or halide with moments into a metal.", "The magnetic orders were compared without spin–orbit coupling, which is strong on Ir, and can change which is lowest.", "r²SCAN can give a metal moments that are too large, or that the real one lacks, and can choose the wrong order."], "caution": "Some of these results are doubtful; see the notes after them.", "values": {"sites": {"Ag": {"Vzz_1e21_V_per_m2": 3.23, "asymmetry": 0.42}, "Pt": {"Vzz_1e21_V_per_m2": null}, "Ir": {"Vzz_1e21_V_per_m2": 8.22, "asymmetry": 0.14, "Vzz_axis": "at 63° to its shortest bond (to O)", "isotope": "191Ir", "quadrupole_coupling_size_MHz": 162, "highest_NQR_line_MHz": 81.4}, "O": {"Vzz_1e21_V_per_m2": -10.2, "asymmetry": 0.27, "isotope": "17O", "quadrupole_coupling_size_MHz": 6.31, "highest_NQR_line_MHz": 1.87}}}, "structure": {"cell": {"a": 5.219, "c": 9.214}, "sites": [["Ag", "2b", 0, 0, 0], ["Pt", "2c", "1/3", "2/3", 0.25], ["Ir", "2d", "2/3", "1/3", 0.25], ["O", "12i", 0.0076, 0.3733, 0.6358]], "relaxed_in": "r²SCAN", "starting_structure": "a calculated one from the Alexandria database"}, "ground_state": {"method": "r²SCAN", "program": "dft", "energy_above_hull_meV_per_atom": 62, "magnetic_order": "antiferromagnetic", "kind_of_order_is_decided_in_this_method": false}, "notes_on_the_results": {"notes": ["In 10²¹ V/m², Vzz comes out as −4.09 (asymmetry 0.09) at Pt. That isn't given as a value, since it's what is left of large parts that cancel, on which our codes have disagreed.", "By Löwdin's projections in the DFT code, Ir's d orbitals hold 6.66 electrons, and dxy + dx²−y² − (dxz + dyz)/2 − dz² is −0.01, with z along the axis of Vzz. These counts move charge from anions to cations, so they compare only between sites with like neighbours, and to about 0.03 electron. A positive imbalance makes Vzz more positive, but uneven p orbitals, which aren't counted, often outweigh it.", "The gradient at Ir is less sure than the known error says.", "At Ag and O, a coarser mesh of k-points may change the gradient by up to a quarter, or by 0.04 × 10²¹ V/m² where it is small.", "The gradients are those of the magnetic state, whose order, uneven filling of the orbitals or slight distortion can give a site a gradient or an asymmetry that the structure's symmetry forbids. Where it makes a site's atoms differ, the largest is given. Vzz runs from −10.2 to −8.6 at O. An NQR line leaves out the hyperfine field of that order, which would split it.", "The remaining notes are on the crystal's structure and ground state.", "The magnetic order is undecided, since the lowest states are too close to rank with confidence.", "In its magnetic order, a distortion strains the crystal by up to 1.4% and shifts atoms by up to 0.03 Å, which is averaged out in the structure that is given."]}, "run_times": {"this_property": ["r²SCAN single point with electric field gradients (36 atoms, 224 k-points, spin-polarised): 81 s on 16 vCPUs (Intel Xeon).", "r²SCAN single point with electric field gradients on a coarser k-mesh as a check (36 atoms, 128 k-points, spin-polarised): 76 s on 16 vCPUs (Intel Xeon).", "r²SCAN single point (36 atoms, 300 k-points, spin-polarised): 2.5 min on 16 vCPUs (AMD EPYC).", "Together these used 83 vCPU-minutes."]}}